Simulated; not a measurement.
{"formula": "Eu3IrO7", "space_group": "Cmcm", "property": "magnetic ground state among collinear orders", "method": {"name": "r²SCAN", "program": "dft", "known_error": "On compounds whose moments are Eu's in our tests, it told rightly whether a magnet has a net moment or is an antiferromagnet in 40 of 65, gave a net moment to 25 of the 51 antiferromagnets, and gave moments to all 6 that have no magnetic order. Its competing phases and elements may have used any of our builds. Put on one zero, their energies agreed within 0.13 meV per atom in nine of ten, but about one magnetic run in fifty ended in another state."}, "notes": ["The moments are spins alone, and a site's is that within a sphere whose radius is about 0.4 of its atom's shortest bond. That holds only a third to three quarters of a 4d or 5d ion's spin.", "A label such as Eu1 counts that element's sites, in the structure's order.", "The values with spin–orbit coupling rest on a further run, with no atom moved and the spins started along c. All the others leave it out.", "The polarisation is averaged over about 0.1 eV.", "r²SCAN can make the volume of a compound of divalent Eu 5% too small. It also binds trivalent Eu too weakly, by about 0.6 eV for each Eu atom beyond its usual error, in our test against measurement.", "The magnetic orders were compared without spin–orbit coupling, which is strong on Ir, and can change which is lowest.", "r²SCAN can give a metal moments that are too large, or that the real one lacks, and can choose the wrong order."], "caution": "Some of these results are doubtful; see the notes after them.", "structure": {"cell": {"a": 10.791, "b": 7.303, "c": 7.442}, "sites": [["Eu", "4a", 0, 0, 0], ["Eu", "8g", 0.2259, 0.3013, 0.25], ["Ir", "4b", 0, 0.5, 0], ["O", "4c", 0, 0.4064, 0.25], ["O", "8g", 0.1316, 0.0276, 0.25], ["O", "16h", 0.1263, 0.3146, 0.5414]], "relaxed_in": "r²SCAN", "starting_structure": "a calculated one from the Materials Project"}, "values": {"magnetic_order": "ferrimagnetic", "kind_of_order_is_decided_in_this_method": true, "net_moment_μB_per_formula_unit": 16.0, "magnetisation_T": 1.27, "site_moments_μB": {"Eu1": 6.07, "Eu2": 6.0, "Ir": -0.9, "O1": -0.13, "O2": -0.18, "O3": -0.22}, "spin_polarisation_at_fermi_level_percent": 100, "whole_band_gap_of_the_insulating_spin_eV": 2.51, "with_spin_orbit": {"sizes_of_spin_moments_μB": {"Eu": 5.98, "Ir": 0.82, "O": 0.18}, "net_spin_moment_μB_per_formula_unit": 16.1}, "without_it_on_the_same_k_points": {"sizes_of_spin_moments_μB": {"Eu": 6.02, "Ir": 0.9, "O": 0.19}, "net_spin_moment_μB_per_formula_unit": 16.0}, "list_of_orders": [{"order": "the ground state's order (spins opposed in none of the Ir–Ir pairs at 3.74 Å, none of the Eu2–Eu2 pairs at 3.69 Å, none of the Eu1–Eu1 pairs at 3.74 Å, none of the Eu1–Eu2 pairs at 3.78 Å and all of the Eu2–Ir pairs at 3.42 Å)", "energy_meV_per_magnetic_atom": -33}, {"order": "spins opposed in none of the Ir–Ir pairs at 3.74 Å, none of the Eu2–Eu2 pairs at 3.69 Å, all of the Eu1–Eu1 pairs at 3.74 Å, half of the Eu1–Eu2 pairs at 3.78 Å and all of the Eu2–Ir pairs at 3.42 Å", "energy_meV_per_magnetic_atom": -24}, {"order": "spins opposed in none of the Ir–Ir pairs at 3.74 Å, half of the Eu2–Eu2 pairs at 3.69 Å, none of the Eu1–Eu1 pairs at 3.74 Å, 1/4 of the Eu1–Eu2 pairs at 3.78 Å and 3/4 of the Eu2–Ir pairs at 3.42 Å", "energy_meV_per_magnetic_atom": -21}, {"order": "spins opposed in all of the Ir–Ir pairs at 3.74 Å, none of the Eu2–Eu2 pairs at 3.69 Å, none of the Eu1–Eu1 pairs at 3.74 Å, none of the Eu1–Eu2 pairs at 3.78 Å and half of the Eu2–Ir pairs at 3.42 Å", "energy_meV_per_magnetic_atom": -15.6}, {"order": "parallel spins", "energy_meV_per_magnetic_atom": 0}]}, "ground_state": {"method": "r²SCAN", "program": "dft", "energy_above_hull_meV_per_atom": 0}, "notes_on_the_results": {"notes": ["By their coarse meshes of k-points, the list's energies can be several meV off.", "Its Eu has a moment of about 6 μB, which marks it as trivalent, or nearly so. The real trivalent ion has no moment in its ground state, since its orbital moment, which is left out here, cancels its spin. r²SCAN also puts its one empty majority-spin 4f level at or just above the Fermi level, which closes any real gap or makes it far too narrow.", "Spins are opposed in all of the Eu2–Ir pairs at 3.39 Å and in all of the Eu1–Ir pairs at 3.65 Å.", "This is the lowest state found from 48 collinear starts. The list's distances and energies, per Eu or Ir atom, are from rougher runs with fewer k-points, on the structure relaxed from parallel spins. With the two compared states relaxed and with the full k-points, this state lies 43 meV per Eu or Ir atom below parallel spins. The list leaves out further states, from −17.2 up.", "It is a half-metal, with its gap in the minority spin. r²SCAN puts europium's filled 4f states too high, which often closes a gap, and then makes its magnetic order and spin polarisation unreliable. In that functional the crystal's electrons nearly fill whole bands, so the real one may well be a semiconductor."]}}